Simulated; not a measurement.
{"formula": "LiCu3MnS4", "space_group": "P-43m", "property": "magnetic ground state among collinear orders", "method": {"name": "r²SCAN", "program": "dft", "known_error": "On metals of V to Ni other than oxides and halides in our tests, it told rightly whether a magnet has a net moment or is an antiferromagnet in 82 of 96, made strong magnets' net moments 14% too large on average, and gave moments to 13 of 22 that have no magnetic order. Its competing phases and elements may have used any of our builds. Put on one zero, their energies agreed within 0.13 meV per atom in nine of ten, but about one magnetic run in fifty ended in another state."}, "notes": ["The moments are spins alone, and a site's is that within a sphere whose radius is about 0.4 of its atom's shortest bond.", "The polarisation is averaged over about 0.1 eV.", "r²SCAN can give a metal moments that are too large, or that the real one lacks, and can choose the wrong order."], "caution": "Some of these results are doubtful; see the notes after them.", "structure": {"cell": {"a": 5.429}, "sites": [["Li", "1a", 0, 0, 0], ["Cu", "3c", 0, 0.5, 0.5], ["Mn", "1b", 0.5, 0.5, 0.5], ["S", "4e", 0.2591, 0.2591, 0.2591]], "relaxed_in": "r²SCAN", "starting_structure": "a calculated one from the Open Quantum Materials Database"}, "values": {"magnetic_order": "ferromagnetic", "kind_of_order_is_decided_in_this_method": true, "net_moment_μB_per_formula_unit": 3.0, "magnetisation_T": 0.22, "site_moments_μB": {"Cu": -0.13, "Mn": 3.31, "S": -0.06}, "spin_polarisation_at_fermi_level_percent": 100, "whole_band_gap_of_the_insulating_spin_eV": 2.05, "list_of_orders": [{"order": "parallel spins", "energy_meV_per_magnetic_atom": 0}, {"order": "spins opposed in all of the Mn–Mn pairs at 5.43 Å", "energy_meV_per_magnetic_atom": 25}, {"order": "spins opposed in 1/6 of the Mn–Mn pairs at 5.43 Å", "energy_meV_per_magnetic_atom": 40}, {"order": "spins opposed in 1/3 of the Mn–Mn pairs at 5.43 Å", "energy_meV_per_magnetic_atom": 81}]}, "ground_state": {"method": "r²SCAN", "program": "dft", "energy_above_hull_meV_per_atom": 33}, "notes_on_the_results": {"notes": ["By their coarse meshes of k-points, the list's energies can be several meV off.", "This is the lowest state found from nine collinear starts. The list's distances and energies, per Mn, are from rougher runs with fewer k-points, on the structure relaxed from parallel spins. With the two compared states relaxed and with the full k-points, the best other state lies 28 meV per Mn higher. The list leaves out further states, from +88 up.", "The Mn ions lie on a symmetry axis and, by a rough count from the net moment, may have their d level partly filled. Uniform strains that split it led to no clearly lower state, but no run started from a Jahn–Teller distortion that alternates from ion to ion. So r²SCAN could have missed a gap that needs such a distortion, or an order of the orbitals or charges.", "It is a half-metal, with its gap in the minority spin."]}}